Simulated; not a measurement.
{"material": "amorphous AlPO₄ on SiGe₃", "family": "amorphous insulators on silicon, germanium and other cubic channels", "design": {"channel": "SiGe3", "host": "Al", "guest": "P", "share": 0.5, "nitrogen": 0}, "what": "one cell of amorphous AlPO₄", "formula": "Al19O76P19", "method": "Quenched from the melt with the learned potential PET-MAD, which also gave the vibrations, and relaxed with its cell in r²SCAN (our DFT code). The gap with vibrations is from one snapshot, so its difference from the gap at rest is noisy. A gap is at Γ. It passes over one filled level for every 20 anions, and up to as many empty ones that are spread over fewer than ten atoms. The optical permittivity is from r²SCAN in VASP.", "check_against_measurements": {"summary": "This method failed its check, against internal photoemission from one group on 12 channels and photoemission from seven groups on silicon. Between channels, a change in the insulator's conduction edge over the channel's valence edge was 0.68 eV off (root mean square), where 0.5 was allowed and predicting no change gives 0.70. A change of insulator was 0.69 eV off for electrons, against 0.64, and 0.87 for holes, against 0.92. Without silica, both were about twice as far off as predicting no change. Against internal photoemission, the conduction edges of insulators other than silica lay 0.5 eV too low on silicon, on average, and 0.5 eV too high on germanium. Barriers for holes were 0.7 eV too high on average, and Al₂O₃'s and HfO₂'s on silicon 0.9 to 2.3 eV too high. Nine of the alloy channels weren't compared, SiGe among them. The channel's gap, which the barrier for electrons subtracts, is unchecked, as are the density, the permittivity and the bonds.", "properties": {}}, "caveats": ["By our own rule, a cell is partly crystallised if its cations' strongest Bragg peak is over half a perfect crystal's. Glassy ones have 0.15 to 0.4 of it, and some lie between.", "The hybrid's gaps of these glasses can miss those of real films by about 2 eV either way. Silica's is 9.9 eV against a measured 8.9 (Afanas'ev and Stesmans, 2000)."], "quench_ps": 13.8, "partly_crystallised": false, "density_g_cm3": 2.127, "optical_permittivity_zz": 2.079, "gap_ev": {"r2scan": 5.063, "hse06": 6.139, "dielectric_dependent_pbe0": 9.265, "dielectric_dependent_pbe0_with_vibrations": 8.912}, "cations": {"Al": {"anions_around": 4.158, "median_bond_angstrom": 1.765}, "P": {"anions_around": 4.0, "median_bond_angstrom": 1.531}}, "largest_force_left_ev_angstrom": 0.053, "structure_from_learned_potential": {"lattice_angstrom": [[12.12, 0.0, 0.0], [0.0, 12.12, 0.0], [0.0, 0.0, 12.12]], "sites_fractional": [["O", 0.5153, 0.8306, 0.7991], ["O", 0.7652, 0.5789, 0.5471], ["O", 0.9993, 0.2173, 0.4946], ["P", 0.0782, 0.0928, 0.1835], ["Al", 0.0733, 0.1381, 0.9247], ["O", 0.0809, 0.6668, 0.8114], ["O", 0.3963, 0.4577, 0.3571], ["P", 0.7134, 0.0005, 0.3384], ["Al", 0.2427, 0.6482, 0.4383], ["O", 0.0257, 0.8333, 0.317], ["Al", 0.8984, 0.9612, 0.5076], ["O", 0.7207, 0.0443, 0.2197], ["O", 0.1532, 0.9832, 0.187], ["Al", 0.7432, 0.5372, 0.6883], ["Al", 0.6616, 0.2604, 0.7051], ["Al", 0.2257, 0.1765, 0.3743], ["P", 0.7118, 0.8337, 0.6102], ["O", 0.4151, 0.0475, 0.5659], ["Al", 0.3612, 0.5949, 0.0113], ["O", 0.2282, 0.1282, 0.5139], ["O", 0.5261, 0.3146, 0.7718], ["O", 0.0347, 0.9138, 0.5035], ["P", 0.191, 0.365, 0.8989], ["P", 0.2822, 0.046, 0.8283], ["O", 0.815, 0.8024, 0.1549], ["O", 0.8938, 0.339, 0.875], ["O", 0.5927, 0.484, 0.2527], ["Al", 0.539, 0.4485, 0.3859], ["O", 0.3544, 0.8653, 0.214], ["P", 0.9088, 0.1955, 0.5722], ["O", 0.4824, 0.63, 0.9493], ["O", 0.8206, 0.2131, 0.1207], ["O", 0.7946, 0.2455, 0.5416], ["O", 0.133, 0.2597, 0.8729], ["O", 0.5312, 0.9612, 0.9661], ["P", 0.656, 0.4391, 0.157], ["P", 0.6829, 0.6379, 0.4731], ["O", 0.1848, 0.7531, 0.1787], ["O", 0.6026, 0.5783, 0.7373], ["O", 0.6831, 0.4022, 0.6737], ["O", 0.1213, 0.4628, 0.8541], ["O", 0.7299, 0.6764, 0.3633], ["O", 0.662, 0.699, 0.9091], ["Al", 0.8323, 0.0672, 0.1353], ["O", 0.3642, 0.6776, 0.1271], ["O", 0.835, 0.9684, 0.0315], ["O", 0.7308, 0.7994, 0.7282], ["O", 0.9967, 0.8475, 0.0727], ["O", 0.7832, 0.4121, 0.1891], ["O", 0.1296, 0.7325, 0.4662], ["P", 0.8714, 0.8479, 0.0505], ["P", 0.2756, 0.4289, 0.3445], ["O", 0.6636, 0.8845, 0.3288], ["O", 0.643, 0.7424, 0.5442], ["O", 0.353, 0.944, 0.8526], ["O", 0.9615, 0.0503, 0.2004], ["O", 0.2067, 0.9055, 0.3893], ["O", 0.0874, 0.144, 0.0691], ["O", 0.3068, 0.3682, 0.8499], ["Al", 0.5368, 0.6861, 0.8208], ["Al", 0.5465, 0.4479, 0.7098], ["O", 0.3196, 0.6971, 0.3268], ["Al", 0.7867, 0.7158, 0.8393], ["O", 0.9428, 0.135, 0.867], ["O", 0.3444, 0.15, 0.8602], ["O", 0.3482, 0.226, 0.6512], ["O", 0.1952, 0.3821, 0.0274], ["O", 0.5214, 0.033, 0.7671], ["O", 0.2493, 0.3166, 0.3886], ["O", 0.7596, 0.1996, 0.7908], ["O", 0.3383, 0.2635, 0.1313], ["O", 0.6462, 0.5034, 0.0526], ["Al", 0.5506, 0.0441, 0.6246], ["P", 0.8808, 0.2359, 0.8131], ["P", 0.3151, 0.1151, 0.6008], ["P", 0.1674, 0.5868, 0.8283], ["O", 0.6342, 0.3081, 0.1481], ["O", 0.8316, 0.5988, 0.7759], ["Al", 0.3907, 0.2655, 0.7843], ["P", 0.3073, 0.7478, 0.2122], ["O", 0.9355, 0.2473, 0.6919], ["Al", 0.0795, 0.849, 0.1852], ["O", 0.8884, 0.0708, 0.5977], ["Al", 0.701, 0.7681, 0.2463], ["O", 0.8318, 0.9941, 0.384], ["O", 0.2023, 0.5153, 0.3972], ["O", 0.8218, 0.847, 0.5527], ["Al", 0.6057, 0.6481, 0.0307], ["O", 0.5777, 0.5695, 0.4597], ["O", 0.2506, 0.6052, 0.9215], ["Al", 0.2802, 0.9692, 0.2802], ["O", 0.2562, 0.048, 0.6997], ["O", 0.3796, 0.4605, 0.0642], ["O", 0.1142, 0.1669, 0.2763], ["O", 0.8581, 0.783, 0.945], ["O", 0.6091, 0.173, 0.6028], ["O", 0.3269, 0.634, 0.5535], ["O", 0.6127, 0.708, 0.1563], ["P", 0.3004, 0.3753, 0.1116], ["O", 0.2439, 0.4339, 0.2162], ["O", 0.6449, 0.0786, 0.4103], ["O", 0.1708, 0.0363, 0.8838], ["P", 0.7554, 0.2815, 0.2021], ["P", 0.3505, 0.5863, 0.6663], ["Al", 0.6718, 0.2189, 0.4611], ["O", 0.7536, 0.2471, 0.3189], ["O", 0.234, 0.5557, 0.7174], ["O", 0.5843, 0.3298, 0.4411], ["P", 0.0991, 0.8462, 0.4204], ["O", 0.6386, 0.9339, 0.5983], ["O", 0.4059, 0.665, 0.7429], ["O", 0.3231, 0.095, 0.3138], ["O", 0.4142, 0.4764, 0.6547], ["P", 0.495, 0.9417, 0.8531]]}, "structure_after_r2scan": {"lattice_angstrom": [[12.373, 0.294, -0.186], [0.294, 12.334, 0.042], [-0.186, 0.042, 11.865]], "sites_fractional": [["O", 0.5085, 0.8251, 0.7861], ["O", 0.7595, 0.5752, 0.5503], ["O", 0.9693, 0.206, 0.4813], ["P", 0.0776, 0.0932, 0.1858], ["Al", 0.0857, 0.1463, 0.925], ["O", 0.0817, 0.6663, 0.8041], ["O", 0.3957, 0.4583, 0.3676], ["P", 0.7124, 0.0025, 0.3332], ["Al", 0.2373, 0.642, 0.4386], ["O", 0.0277, 0.8353, 0.3155], ["Al", 0.8932, 0.9548, 0.5119], ["O", 0.7213, 0.0477, 0.2134], ["O", 0.1484, 0.9804, 0.1904], ["Al", 0.7373, 0.5336, 0.6938], ["Al", 0.6769, 0.2576, 0.6907], ["Al", 0.2342, 0.1772, 0.3673], ["P", 0.7094, 0.8348, 0.6073], ["O", 0.4172, 0.0525, 0.5619], ["Al", 0.365, 0.5961, 0.0089], ["O", 0.2311, 0.1386, 0.5125], ["O", 0.5317, 0.3127, 0.7735], ["O", 0.0285, 0.9076, 0.5088], ["P", 0.1976, 0.3668, 0.8949], ["P", 0.2964, 0.0544, 0.8326], ["O", 0.8115, 0.8079, 0.1572], ["O", 0.8972, 0.3385, 0.8702], ["O", 0.5825, 0.4853, 0.2503], ["Al", 0.5375, 0.4552, 0.3886], ["O", 0.3462, 0.8567, 0.2232], ["P", 0.8968, 0.1859, 0.5733], ["O", 0.4823, 0.6322, 0.9505], ["O", 0.8163, 0.216, 0.1228], ["O", 0.7781, 0.2386, 0.5573], ["O", 0.1385, 0.2659, 0.8725], ["O", 0.5498, 0.9366, 0.9635], ["P", 0.6514, 0.4412, 0.1589], ["P", 0.6808, 0.6395, 0.4721], ["O", 0.1825, 0.756, 0.168], ["O", 0.5974, 0.5744, 0.7371], ["O", 0.6837, 0.4011, 0.678], ["O", 0.1271, 0.4653, 0.8472], ["O", 0.7294, 0.6781, 0.364], ["O", 0.6563, 0.6977, 0.9076], ["Al", 0.8317, 0.0711, 0.133], ["O", 0.3626, 0.6769, 0.1268], ["O", 0.8293, 0.9716, 0.0302], ["O", 0.7278, 0.8031, 0.729], ["O", 0.9875, 0.8468, 0.0729], ["O", 0.7749, 0.4094, 0.2009], ["O", 0.1294, 0.7308, 0.4699], ["P", 0.864, 0.8513, 0.0511], ["P", 0.2798, 0.4293, 0.3458], ["O", 0.6647, 0.8906, 0.3239], ["O", 0.643, 0.7448, 0.5424], ["O", 0.3647, 0.9501, 0.86], ["O", 0.9625, 0.058, 0.1964], ["O", 0.2004, 0.9037, 0.3997], ["O", 0.0926, 0.1463, 0.0721], ["O", 0.3097, 0.3657, 0.8463], ["Al", 0.5321, 0.6834, 0.8179], ["Al", 0.5491, 0.4433, 0.7155], ["O", 0.308, 0.6871, 0.3252], ["Al", 0.7782, 0.7146, 0.8416], ["O", 0.9547, 0.138, 0.8717], ["O", 0.3581, 0.1539, 0.8629], ["O", 0.3539, 0.2291, 0.6502], ["O", 0.2049, 0.3853, 0.0258], ["O", 0.5258, 0.0251, 0.7675], ["O", 0.2588, 0.3146, 0.3775], ["O", 0.769, 0.1989, 0.7917], ["O", 0.3506, 0.2729, 0.1408], ["O", 0.6474, 0.5068, 0.0532], ["Al", 0.5508, 0.0454, 0.6241], ["P", 0.8863, 0.2345, 0.8136], ["P", 0.3205, 0.1218, 0.6001], ["P", 0.1694, 0.5865, 0.8234], ["O", 0.6323, 0.3134, 0.145], ["O", 0.8225, 0.5967, 0.7817], ["Al", 0.4012, 0.2673, 0.7849], ["P", 0.301, 0.7439, 0.2109], ["O", 0.9369, 0.2387, 0.6888], ["Al", 0.0776, 0.8515, 0.182], ["O", 0.8818, 0.0645, 0.6024], ["Al", 0.7017, 0.7726, 0.2454], ["O", 0.8285, 0.9922, 0.3838], ["O", 0.2022, 0.5096, 0.4021], ["O", 0.8174, 0.8448, 0.552], ["Al", 0.6044, 0.651, 0.0315], ["O", 0.5774, 0.5777, 0.4537], ["O", 0.2516, 0.6022, 0.9197], ["Al", 0.2743, 0.9612, 0.2897], ["O", 0.268, 0.0563, 0.7009], ["O", 0.3848, 0.462, 0.0613], ["O", 0.1137, 0.1633, 0.282], ["O", 0.8467, 0.7862, 0.9457], ["O", 0.6036, 0.1712, 0.6017], ["O", 0.3293, 0.6313, 0.5508], ["O", 0.6151, 0.7106, 0.1576], ["P", 0.3095, 0.3821, 0.1121], ["O", 0.2523, 0.4452, 0.2139], ["O", 0.6428, 0.0808, 0.4036], ["O", 0.1881, 0.0488, 0.8878], ["P", 0.7501, 0.2812, 0.2054], ["P", 0.3506, 0.5838, 0.6672], ["Al", 0.6629, 0.2163, 0.4577], ["O", 0.7479, 0.2426, 0.3231], ["O", 0.2354, 0.5566, 0.7121], ["O", 0.5853, 0.3355, 0.4428], ["P", 0.0968, 0.8448, 0.425], ["O", 0.6367, 0.9357, 0.5901], ["O", 0.4, 0.6614, 0.7469], ["O", 0.3216, 0.0831, 0.3127], ["O", 0.4162, 0.4751, 0.6596], ["P", 0.5021, 0.9318, 0.85]]}, "run_times": ["r²SCAN and HSE06 on the channel's crystal in our DFT code (8 atoms): 227 s on 16 vCPUs (AMD EPYC).", "melt, quench and vibrations of the glass with PET-MAD, 6 runs (114 atoms): 1,860 to 2,666 s each on 4 vCPUs (AMD EPYC, Intel Xeon).", "r²SCAN relaxation of the glass in our DFT code, 6 runs (114 atoms): 264 to 468 s each on 16 vCPUs (AMD EPYC, Intel Xeon).", "levels of the glass in our DFT code, once with HSE06 and twice with dielectric-dependent PBE0, 6 runs (114 atoms): 201 to 422 s each on 16 vCPUs (AMD EPYC).", "melt and quench of the insulator on the channel with PET-MAD, 10 runs (242 atoms): 917 to 1,650 s each on 16 vCPUs (AMD EPYC).", "r²SCAN relaxation of the stack in our DFT code, 10 runs (242 atoms): 209 to 518 s each on 16 vCPUs (AMD EPYC, Intel Xeon)."]}